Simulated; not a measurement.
{"formula": "Ag5Hg4P8Cl5", "space_group": "C2/m", "property": "elastic stiffness", "method": {"name": "r²SCAN, from the stresses under strains of about 1% with the atoms relaxed, at 0 K", "program": "dft", "known_error": "In our tests of r²SCAN on semiconductors and insulators without moments, the bulk modulus was typically 6% from the measured one (167 crystals), and the shear modulus 4%, mostly too high (57)."}, "notes": ["The constants are the independent ones, in Voigt's notation, with x along a and y in the plane of a and b.", "The first three moduli are a polycrystal's, as Hill's means of Reuss's and Voigt's bounds, and they give the sound speeds and the Debye temperature. The hydrostatic bulk modulus is a single crystal's, in the limit of zero pressure. The minimum conductivity is Cahill's estimate of what vibrations alone would carry in the same solid fully disordered, at high temperature, and isn't the crystal's.", "An elastically stable crystal can still have unstable vibrations.", "The values leave out spin–orbit coupling.", "The remaining notes are on the crystal's structure and ground state.", "r²SCAN puts Cu's and Ag's filled d levels too high, so such a compound's gap is typically 0.6 to 1.1 eV too narrow, and can close."], "values": {"bulk_modulus_GPa": 58.5, "shear_modulus_GPa": 21.1, "young_modulus_GPa": 56.5, "poisson_ratio": 0.34, "elastically_stable": true, "elastic_constants_GPa": {"C11": 91.2, "C12": 45.6, "C13": 35.1, "C22": 84.2, "C23": 38.9, "C33": 114, "C44": 11.6, "C55": 14.1, "C66": 34.9, "C15": -3.2, "C25": 2.4, "C35": 2.2, "C46": 1.5}, "density_g_per_cm3": 6.0, "hydrostatic_bulk_modulus_GPa": 58.4, "bulk_modulus_bounds_GPa": [58.4, 58.7], "shear_modulus_bounds_GPa": [18.8, 23.4], "universal_anisotropy_index": 1.2, "bulk_over_shear_modulus": 2.77, "young_moduli_along_x_y_z_GPa": [62.9, 56.1, 92.7], "linear_compressibilities_along_x_y_z_per_TPa": [5.85, 6.52, 4.76], "longitudinal_sound_speed_km_per_s": 3.8, "transverse_sound_speed_km_per_s": 1.88, "mean_sound_speed_km_per_s": 2.11, "debye_temperature_K": 223, "minimum_lattice_thermal_conductivity_W_per_m_K": 0.53}, "structure": {"cell": {"a": 14.527, "b": 11.011, "c": 6.302, "beta": 104.12}, "sites": [["Ag", "2a", 0, 0, 0], ["Ag", "4g", 0, 0.3553, 0], ["Ag", "4i", 0.2938, 0, 0.0547], ["Hg", "8j", 0.1542, 0.1716, 0.5321], ["P", "4i", 0.2595, 0, 0.6583], ["P", "4i", 0.3577, 0, 0.445], ["P", "8j", 0.0526, 0.3477, 0.4006], ["Cl", "2c", 0, 0, 0.5], ["Cl", "8j", 0.1395, 0.1656, 0.0239]], "relaxed_in": "r²SCAN", "starting_structure": "a calculated one from the Materials Project"}, "ground_state": {"method": "r²SCAN", "program": "dft", "energy_above_hull_meV_per_atom": 0, "magnetic_order": "none"}, "run_times": {"this_property": ["r²SCAN relaxation in a fixed cell for the elastic constants, 9 runs (22 atoms, 45 k-points): from 36 s (5 steps) to 4.2 min (7 steps) on 4 vCPUs, summing to 18 min."]}}